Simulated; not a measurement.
{"molecule": "ZrMe2", "what": "How dimethylzirconium ionises, takes up an electron and breaks into ions, in the gas", "formula": "C2H6Zr", "ligands": {"Me": "methyl"}, "about": "Each species is calculated as one molecule in vacuum, in its lowest form found. Molecules are chosen to fill series, and some have never been made.", "series": ["The ions of MMe2, in the gas", "The ions of ZrMeX, in the gas", "The ions of ZrX2, in the gas", "The ions of ZrCpₙMe2, in the gas", "The ions of ZrCp₂₋ₙMeₙ, in the gas", "The ions of Zr(MeCp)₂₋ₙMeₙ, in the gas", "The ions of ZrMeₙ, in the gas", "The ions of ZrMe₂₋ₙFₙ, in the gas", "The ions of ZrMe₂₋ₙClₙ, in the gas", "The ions of ZrMe₂₋ₙ(OMe)ₙ, in the gas", "Ions by the loss of Me from MMe2, in the gas", "Ions by the loss of Me from ZrMeX, in the gas", "Ions by the loss of X from ZrMeX, in the gas", "Ions by the loss of X from ZrX2, in the gas", "Ions by the loss of Me from ZrCpₙMe2, in the gas", "Ions by the loss of Me from ZrMeₙ, in the gas"], "method": {"program": "PySCF 2.15.1, with density fitting. Our own code converges most of its orbitals, by direct minimisation, moves the atoms, and does some of its sums in a faster order.", "structures": "Relaxed in ωB97X-D3(BJ) and def2-TZVP (def2-SVP on C and H past 12 atoms), with core potentials beyond Kr, and with diffuse s and p functions for an anion. Differences of its forces gave the harmonic vibrations. Hirshfeld's charges and spins rest on spherical, spin-restricted Hartree–Fock atoms in their ground configurations, with fractional fillings.", "search": "A neutral's shapes, conformers and spins were searched with the learned potential OrbMol-v2, and then with DFT. Each ion was relaxed in its likely spins, first in def2-SVP, from the neutral's structure, from forms that the potential proposed and, with up to 8 atoms, from stretched and bent ones. It's the lowest form that any start reached, even if its bonds changed. Other isomers weren't searched for, and may lie lower.", "energies": "Differences of single points on those structures, with all electrons and scalar relativity (X2C), in x2c-TZVPPall with diffuse s, p and d functions (on H, x2c-TZVPall with a diffuse s). Each electronic state is the lowest found in ωB97X-D3(BJ), and the other methods start from it. Open shells are unrestricted, and so is a singlet where that was found to lower it. The main method is ωB97M-V, whose VV10 term is added after convergence, and B2GP-PLYP is a double hybrid. Each species has the spin that is lowest in ωB97M-V, unless all three other functionals put another lower. PBE0, and r²SCAN more so, tend to spread a hole or an extra electron too widely, which makes such ions too stable. An anion counts only if it holds its electron, in ωB97M-V and at its own structure, since the energy of one that doesn't depends on the basis.", "CCSD(T)": "On BHandHLYP's determinant of the same state, in x2c-QZVPPall with diffuse s to f functions (on H, x2c-TZVPPall with diffuse s and p). The empty orbitals are cut to the natural ones with fillings over about 10⁻⁴, and MP2 adds the rest. The valence is correlated, with the outer core of groups 1 to 12 and the filled d shell of groups 13 and 14. It isn't extrapolated to a complete basis.", "shared_terms": "Every method's value includes the same spin–orbit shift, from two-component X2C with Boettger's screening, in a split-valence basis, with 30% exact and 70% non-collinear Slater exchange, whose spin part is scaled where a transition metal's spin would otherwise change. In tests that scaling itself lowered a state by up to 0.14 eV (2% of an ionisation energy), and which states had it isn't recorded. The shift can also miss much of a degenerate level's lowering, which matters most in small radicals of heavy metals. Adiabatic values and thresholds are for 0 K, with the same unscaled zero-point energies. Vertical ones have none. An affinity is positive where the anion lies below the neutral.", "neutrals_whose_search_was_refined_in_PBE0-D3(BJ)_in_dft": ["ZrMe2", "ZrMe", "CH3"]}, "checks_against_measurements": ["On 24 measured vertical ionisation energies of transition metals' compounds (d⁰ and d¹⁰ halides and oxides, metallocenes and two carbonyls), ωB97M-V is off by a mean of 0.22 eV (2.3%), which passes the limit of 5% that was set beforehand, as do its trends. It had no case like this one, so this counts as unchecked.", "On 23 measured adiabatic ionisation energies of transition metals' compounds (small oxides, carbonyls, Cp compounds and three monofluorides), ωB97M-V is off by a mean of 0.22 eV (2.9%), which passes the limit of 5% that was set beforehand, as do its trends. It had no case like this one, so this counts as unchecked.", "On 36 measured adiabatic electron affinities of transition metals' compounds (mostly oxides and carbonyls, with only two halides), ωB97M-V is off by a mean of 0.20 eV (9.8%), which passes the limit of 12% that was set beforehand, as do its trends. It had no case like this one, so this counts as unchecked.", "On 14 measured vertical detachment energies (two thirds of them of metal halides' closed-shell anions), ωB97M-V is off by a mean of 0.13 eV (2.7%), but that is too few to judge. It gave no value for 1 more. Its mean signed error is -2.0%, and its largest is 0.22 eV. Its differences between related molecules are 17% off, and 5 of the 5 that are clearly not zero have the right sign. The other methods' mean errors are PBE0-D3(BJ) 11.1% on 14, r²SCAN-D4 15.0% on 14, B2GP-PLYP-D3(BJ) 5.4% on 14, CCSD(T) 1.2% on 14.", "On 16 measured thresholds of dissociative ionisation (of halomethanes, three hydrides and three carbonyls), ωB97M-V is off by a mean of 0.25 eV (2.1%), which passes the limit of 3% that was set beforehand, as do its trends. It had no case like this one, so this counts as unchecked.", "Vertical affinities and the other thresholds have no check of their own."], "check_of_the_search": "120 of these molecules, of up to 25 atoms, were drawn at random and calculated again from other starts, with twice the search. Of 63 main-group ones, 59 kept their ionisation energies and adiabatic affinity within 0.05 eV (about 0.5% of an ionisation energy), and in 1 a value changed by over 0.2 eV or only one search found the ion. Of 57 with a transition metal, 54 kept their ionisation energies and adiabatic affinity within 0.05 eV (about 0.5% of an ionisation energy), and in none a value changed by over 0.2 eV or only one search found the ion.", "check_in_a_second_code": "Psi4 1.11 repeated ωB97M-V's single points for 56 small molecules drawn at random, from its own first guess and with no search for the electronic state. Of 99 adiabatic ionisation energies and affinities, 88 agree within 0.02 eV (about 0.2% of an ionisation energy, or 1% of an affinity), and 9 differ by over 0.1 eV. In 8 of those Psi4's total energies are the higher, as they would be if it stopped in a higher state. The median difference is 0.3 meV. ", "doubts": ["Some of these results are doubtful; see the notes after them."], "ionisation": {"vertical_ionisation_energy": {"eV": {"ωB97M-V": 6.28, "PBE0-D3(BJ)": 6.37, "r²SCAN-D4": 6.39, "B2GP-PLYP-D3(BJ)": 6.3, "CCSD(T)": 6.34}, "agreement": "They agree on its sign, and span 0.11 eV (2% of ωB97M-V's).", "of_which_eV": {"spin–orbit": 0.0}}, "adiabatic_ionisation_energy": {"eV": {"ωB97M-V": 6.12, "PBE0-D3(BJ)": 6.19, "r²SCAN-D4": 6.22, "B2GP-PLYP-D3(BJ)": 6.12, "CCSD(T)": 6.17}, "agreement": "They agree on its sign, and span 0.10 eV (2% of ωB97M-V's).", "of_which_eV": {"zero-point": 0.01, "spin–orbit": 0.0}}, "the_ion's_relaxation_from_the_neutral's_structure_in_ωB97M-V_eV": -0.17, "the_orbital_that_is_emptied_in_ωB97M-V": {"percent_on": {"Zr 4d": 92, "beyond the free atoms' filled and partly filled shells": 6}, "rms_radius_Å": 1.4, "without_that_electron_it_is_a": "doublet"}}, "attachment": {"vertical_electron_affinity": {"eV": {"ωB97M-V": 0.62, "PBE0-D3(BJ)": 0.49, "r²SCAN-D4": 0.48, "B2GP-PLYP-D3(BJ)": 0.51, "CCSD(T)": 0.78}, "agreement": "They agree on its sign, and span 0.30 eV (48% of ωB97M-V's).", "of_which_eV": {"spin–orbit": 0.0}}, "adiabatic_electron_affinity": {"eV": {"ωB97M-V": 0.72, "PBE0-D3(BJ)": 0.56, "r²SCAN-D4": 0.56, "B2GP-PLYP-D3(BJ)": 0.62, "CCSD(T)": 0.89}, "agreement": "They agree on its sign, and span 0.33 eV (46% of ωB97M-V's).", "of_which_eV": {"zero-point": 0.05, "spin–orbit": 0.0}}, "anion's_vertical_detachment_energy": {"eV": {"ωB97M-V": 0.74, "PBE0-D3(BJ)": 0.59, "r²SCAN-D4": 0.58, "B2GP-PLYP-D3(BJ)": 0.63, "CCSD(T)": 0.89}, "agreement": "They agree on its sign, and span 0.31 eV (42% of ωB97M-V's).", "of_which_eV": {"spin–orbit": 0.0}}, "the_ion's_relaxation_from_the_neutral's_structure_in_ωB97M-V_eV": -0.06, "the_extra_electron's_orbital_in_the_relaxed_anion_in_ωB97M-V": {"percent_on": {"Zr 5s": 57, "Zr 4d": 28, "beyond the free atoms' filled and partly filled shells": 12}, "rms_radius_Å": 2.6, "without_that_electron_it_is_a": "triplet"}}, "breaking": {"a_threshold_is": "The least energy that an electron has to bring, for two parts at rest in their lowest forms. An ion can appear later than that, since no barrier or rate of breaking is calculated, and attachment happens only at the molecule's resonances, which aren't calculated either. A negative threshold means that the step gives out energy. To break a bond into neutrals or an ion pair, an electron usually has to excite the molecule first, which can take several eV more than the energy given. Only the breaks that are listed were calculated, and another, such as one within a ligand or the loss of H2 or HX, may need less.", "breaks": [{"parts": [{"species": "ZrMe", "name": "methylzirconium", "spins": {"ZrMe": "doublet", "ZrMe⁺": "triplet", "ZrMe⁻": "triplet"}, "in_ωB97M-V_eV": {"adiabatic ionisation energy": 6.2, "adiabatic electron affinity": 0.62}}, {"species": "CH3", "name": "methyl radical", "spins": {"CH3": "doublet", "CH3⁺": "singlet", "CH3⁻": "singlet"}, "in_ωB97M-V_eV": {"adiabatic ionisation energy": 9.74, "adiabatic electron affinity": 0.05}}], "thresholds": [{"bond dissociation energy at 0 K": "ZrMe2 → ZrMe + CH3", "eV": {"ωB97M-V": 2.92, "PBE0-D3(BJ)": 3.07, "r²SCAN-D4": 2.94, "B2GP-PLYP-D3(BJ)": 2.97, "CCSD(T)": 2.84}, "agreement": "They agree on its sign, and span 0.23 eV (8% of ωB97M-V's).", "of_which_eV": {"zero-point": -0.11, "spin–orbit": -0.04}}, {"dissociative ionisation": "e⁻ + ZrMe2 → ZrMe⁺ + CH3 + 2 e⁻", "eV": {"ωB97M-V": 9.12, "PBE0-D3(BJ)": 9.16, "r²SCAN-D4": 9.09, "B2GP-PLYP-D3(BJ)": 9.06, "CCSD(T)": 9.12}, "agreement": "They agree on its sign, and span 0.10 eV (1% of ωB97M-V's).", "of_which_eV": {"zero-point": -0.11, "spin–orbit": -0.01}, "dissociation_energy_of_ZrMe2⁺_into_these_in_ωB97M-V_eV": 3.01}, {"dissociative ionisation": "e⁻ + ZrMe2 → ZrMe + CH3⁺ + 2 e⁻", "eV": {"ωB97M-V": 12.66, "PBE0-D3(BJ)": 13.06, "r²SCAN-D4": 13.1, "B2GP-PLYP-D3(BJ)": 12.75, "CCSD(T)": 12.65}, "agreement": "They agree on its sign, and span 0.45 eV (4% of ωB97M-V's).", "of_which_eV": {"zero-point": -0.07, "spin–orbit": -0.04}, "dissociation_energy_of_ZrMe2⁺_into_these_in_ωB97M-V_eV": 6.54}, {"dissociative attachment": "e⁻ + ZrMe2 → ZrMe⁻ + CH3", "eV": {"ωB97M-V": 2.3, "PBE0-D3(BJ)": 2.38, "r²SCAN-D4": 2.25, "B2GP-PLYP-D3(BJ)": 2.37, "CCSD(T)": 2.15}, "agreement": "They agree on its sign, and span 0.23 eV (10% of ωB97M-V's).", "of_which_eV": {"zero-point": -0.13, "spin–orbit": 0.0}, "dissociation_energy_of_ZrMe2⁻_into_these_in_ωB97M-V_eV": 3.02}, {"dissociative attachment": "e⁻ + ZrMe2 → ZrMe + CH3⁻", "eV": {"ωB97M-V": 2.87, "PBE0-D3(BJ)": 3.14, "r²SCAN-D4": 3.07, "B2GP-PLYP-D3(BJ)": 3.02, "CCSD(T)": 2.79}, "agreement": "They agree on its sign, and span 0.35 eV (12% of ωB97M-V's).", "of_which_eV": {"zero-point": -0.14, "spin–orbit": -0.04}, "dissociation_energy_of_ZrMe2⁻_into_these_in_ωB97M-V_eV": 3.59}, {"ion pair": "e⁻ + ZrMe2 → ZrMe⁺ + CH3⁻ + e⁻", "eV": {"ωB97M-V": 9.07, "PBE0-D3(BJ)": 9.23, "r²SCAN-D4": 9.22, "B2GP-PLYP-D3(BJ)": 9.11, "CCSD(T)": 9.07}, "agreement": "They agree on its sign, and span 0.16 eV (2% of ωB97M-V's).", "of_which_eV": {"zero-point": -0.14, "spin–orbit": -0.01}}]}], "notes": ["In ωB97M-V the lowest dissociative ionisation here is e⁻ + ZrMe2 → ZrMe⁺ + CH3 + 2 e⁻, at 9.12 eV. It's the lowest in the other methods too.", "In ωB97M-V the lowest dissociative attachment here is e⁻ + ZrMe2 → ZrMe⁻ + CH3, at 2.30 eV. It's the lowest in the other methods too."]}, "structures": [{"species": "ZrMe2", "spin": "triplet", "⟨S²⟩_in_ωB97M-V": 2.0, "spins_relaxed": ["singlet", "triplet"], "electronic_energies_of_other_low_spins_over_this_one_eV": {"singlet": {"ωB97M-V": -0.01, "PBE0-D3(BJ)": 0.08, "r²SCAN-D4": 0.08, "B2GP-PLYP-D3(BJ)": 0.03, "note": "This is a mixture of spins (⟨S²⟩ is 0.68 in ωB97M-V), so the pure singlet's gap may differ much."}}, "in_ωB97X-D3(BJ)": {"parts": [{"part": "Zr", "count": 1, "Hirshfeld_charge_e": 0.47, "Hirshfeld_spin": 1.91}, {"part": "Me", "count": 2, "distances_Å": {"Zr–C": 2.212}, "Hirshfeld_charge_e": -0.23, "Hirshfeld_spin": 0.05}], "angles_degrees": {"C–Zr–C": [119]}, "zero_point_energy_eV": 1.814, "atoms_Å": "Zr 0.000 0.000 0.000; C -1.147 1.370 1.305; H -0.881 2.428 1.208; H -1.007 1.084 2.359; H -2.221 1.274 1.084; C 1.495 0.832 -1.402; H 1.224 0.564 -2.435; H 1.604 1.921 -1.359; H 2.483 0.389 -1.202"}}, {"species": "ZrMe2⁺", "spin": "doublet", "⟨S²⟩_in_ωB97M-V": 0.75, "spins_relaxed": ["doublet", "quartet"], "starts_relaxed": {"by the learned potential": 28, "by DFT": 4}, "in_ωB97X-D3(BJ)": {"parts": [{"part": "Zr", "count": 1, "Hirshfeld_charge_e": 1.08, "Hirshfeld_spin": 0.95}, {"part": "Me", "count": 2, "distances_Å": {"Zr–C": 2.133}, "Hirshfeld_charge_e": -0.04, "Hirshfeld_spin": 0.02}], "angles_degrees": {"C–Zr–C": [102]}, "zero_point_energy_eV": 1.822, "atoms_Å": "Zr 0.000 0.000 0.000; C -0.334 1.116 1.786; H -0.241 2.185 1.549; H 0.458 0.857 2.502; H -1.306 0.945 2.262; C 1.952 0.642 -0.571; H 2.336 0.189 -1.492; H 1.934 1.733 -0.696; H 2.641 0.406 0.251"}}, {"species": "ZrMe2⁻", "spin": "doublet", "⟨S²⟩_in_ωB97M-V": 0.77, "spins_relaxed": ["doublet", "quartet"], "electronic_energies_of_other_low_spins_over_this_one_eV": {"quartet": {"ωB97M-V": 0.48, "PBE0-D3(BJ)": 0.26, "r²SCAN-D4": 0.23, "B2GP-PLYP-D3(BJ)": 0.46}}, "starts_relaxed": {"by the learned potential": 28, "by DFT": 4}, "in_ωB97X-D3(BJ)": {"parts": [{"part": "Zr", "count": 1, "Hirshfeld_charge_e": -0.2, "Hirshfeld_spin": 0.98}, {"part": "Me", "count": 2, "distances_Å": {"Zr–C": 2.242}, "Hirshfeld_charge_e": -0.4, "Hirshfeld_spin": 0.01}], "angles_degrees": {"C–Zr–C": [133]}, "zero_point_energy_eV": 1.767, "atoms_Å": "Zr 0.000 0.000 0.000; C -1.261 1.170 1.438; H -1.207 2.256 1.557; H -1.059 0.700 2.420; H -2.299 0.900 1.161; C 1.565 0.605 -1.487; H 1.203 0.181 -2.444; H 1.874 1.640 -1.663; H 2.458 0.019 -1.194"}}], "notes_on_the_results": {"doubts": ["The singlet of ZrMe2 lies too close to its triplet to be sure of its spin.", "In the reference determinant of B2GP-PLYP-D3(BJ), ZrMe2⁻ is a mixture of spins (⟨S²⟩ is 1.11, against 0.75 for a pure doublet), which makes B2GP-PLYP-D3(BJ) less sure.", "The methods disagree on the spin of ZrMe: the quartet is lower in PBE0-D3(BJ) and r²SCAN-D4, by up to 0.15 eV. The relaxed ZrMe is taken as the doublet in every method.", "In the reference determinant of CCSD(T), ZrMe is a mixture of spins (⟨S²⟩ is 1.03, against 0.75 for a pure doublet), which makes CCSD(T) and B2GP-PLYP-D3(BJ) less sure.", "In the reference determinant of B2GP-PLYP-D3(BJ), ZrMe⁻ is a mixture of spins (⟨S²⟩ is 2.21, against 2.00 for a pure triplet), which makes B2GP-PLYP-D3(BJ) less sure.", "In the reference determinant of B2GP-PLYP-D3(BJ), ZrMe2⁻ at the neutral's structure is a mixture of spins (⟨S²⟩ is 1.18, against 0.75 for a pure doublet), which makes B2GP-PLYP-D3(BJ) less sure."]}, "run_times": ["ωB97X-D3(BJ) relaxations of a neutral species, with its vibrations, and its single points in four functionals and with spin–orbit coupling, and its ions at that structure, its Hartree–Fock orbitals and its dipole in small fields, in PySCF, 3 runs (4 to 9 atoms): 35 to 892 s each on 4 vCPUs (AMD EPYC).", "CCSD(T) in a quadruple-zeta basis, in PySCF, 3 runs (9 atoms): 228 to 857 s each on 8 vCPUs (AMD EPYC, Intel Xeon).", "search over the ions' shapes, conformers and spins, with the learned potential OrbMol-v2, 3 runs (4 to 9 atoms): 21 to 34 s each on 4 vCPUs (AMD EPYC, Intel Xeon).", "ωB97X-D3(BJ) relaxations of a cation, with its vibrations, and its single points in four functionals and with spin–orbit coupling, in PySCF, 3 runs (4 to 9 atoms): 17 to 330 s each on 4 vCPUs (AMD EPYC, Intel Xeon).", "ωB97X-D3(BJ) relaxations of an anion, with its vibrations, and its single points in four functionals and with spin–orbit coupling, in PySCF, 3 runs (4 to 9 atoms): 29 to 691 s each on 4 vCPUs (AMD EPYC).", "CCSD(T) in a quadruple-zeta basis, in PySCF, 6 runs (4 to 5 atoms): 9 to 247 s each on 4 vCPUs (AMD EPYC, Intel Xeon)."]}